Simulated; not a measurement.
{"formula": "La2NiSnO6", "space_group": "R-3", "property": "relaxed structure and formation energy", "method": {"name": "r²SCAN+U (U = 2.4 eV on Ni)", "program": "dft", "known_error": "On oxides and halides with a U in our tests, it missed measured formation enthalpies by 0.03 eV per atom and volumes by 1% on average. Its competing phases and elements may have used any of our builds. Put on one zero, their energies agreed within 0.13 meV per atom in nine of ten, but about one magnetic run in fifty ended in another state."}, "notes": ["A learned potential took the relaxation's first steps, and DFT finished it. No distortion of lower symmetry was looked for, except any that an order of spins or orbitals brings, so the crystal may be unstable against one.", "The values with spin–orbit coupling rest on a further run, with no atom moved and the spins started along c. All the others leave it out.", "The hull is built from a list of measured and predicted phases of these elements, in the same method. Most of those were relaxed by a learned potential and then loosely by DFT, which in a few left the potential's cell as it was.", "The energies of the metals with a U, and of O₂, F₂ and Cl₂, each have a shift that is fitted to measured formation enthalpies.", "Through its 9 O, La shares faces with 1 Ni and 1 Sn, edges with 6 La, 3 Ni and 3 Sn, and corners with 6 La. Through its 6 O, Ni shares faces with 2 La, edges with 6 La, and corners with 6 Sn. Through its 6 O, Sn shares faces with 2 La, edges with 6 La, and corners with 6 Ni.", "Its gap is called direct or indirect in the zone of the magnetic cell, which is twice as large as the crystal's primitive cell and folds its bands.", "In our tests on oxides of divalent Mn or Ni, the gap in r²SCAN with a U was mostly too narrow, by up to 1.8 eV.", "r²SCAN+U can choose the wrong magnetic order, or give one to a crystal that really has none."], "caution": "Some of these results are doubtful; see the notes after them.", "structure": {"cell": {"a": 5.72, "c": 13.615}, "sites": [["La", "6c", 0, 0, 0.249], ["Ni", "3a", 0, 0, 0], ["Sn", "3b", 0, 0, 0.5], ["O", "18f", 0.0032, 0.4174, 0.2503]], "relaxed_in": "r²SCAN+U (U = 2.4 eV on Ni)", "before_relaxation": {"source": "a calculated one from the Alexandria database", "space_group": "R-3", "cell": {"a": 5.769, "c": 13.725}, "sites": [["La", "6c", 0, 0, 0.2488], ["Ni", "3a", 0, 0, 0], ["Sn", "3b", 0, 0, 0.5], ["O", "18f", 0.0024, 0.4119, 0.2504]]}}, "values": {"formation_energy_eV_per_atom": -2.769, "energy_above_hull_meV_per_atom": 20, "band_gap_eV": 3.66, "gap_is_direct": false, "least_direct_gap_eV": 3.8, "density_g_per_cm3": 7.12, "volume_Å3_per_atom": 12.86, "magnetic_order": "antiferromagnetic", "kind_of_order_is_decided_in_this_method": true, "net_moment_μB_per_formula_unit": 0.0, "formation_energy_with_spin_orbit_eV_per_atom": -2.767, "band_gap_with_spin_orbit_eV": 3.65, "dimensions_of_bonding": 3, "is_polar": false, "nearest_neighbours_Å": {"Sn–O": 2.05, "Ni–O": 2.07, "La–O": 2.38}, "neighbours": {"La": "9 O (3 at 2.38 and 6 at 2.85 Å) [3 more O at 3.34 Å]", "Ni": "6 O at 2.07 Å [NiO₆ octahedron, angles 87 to 93°]", "Sn": "6 O at 2.05 Å [SnO₆ octahedron]", "O": "1 Sn at 2.05 Å, 1 Ni at 2.07 Å (Sn–O–Ni 153°) and 3 La (1 at 2.38 and 2 at 2.85 Å)"}, "shortest_distances_of_other_pairs_Å": {"La–Ni": 3.39, "La–Sn": 3.42, "La–La": 3.99}, "lowest_mixture_of_other_formulas": [{"formula": "La2Sn2O7", "space_group": "Fd-3m", "share_of_atoms": 0.55, "formation_energy_eV_per_atom": -2.907, "structure_is_from": "the Materials Project"}, {"formula": "La2O3", "space_group": "P-3m1", "share_of_atoms": 0.25, "formation_energy_eV_per_atom": -3.771, "structure_is_from": "the Materials Project"}, {"formula": "NiO", "space_group": "Fm-3m", "share_of_atoms": 0.2, "formation_energy_eV_per_atom": -1.234, "structure_is_from": "the Materials Project"}], "energy_above_that_mixture_meV_per_atom": 20}, "notes_on_the_results": {"notes": ["The formation energy is relative to double hcp La, Ni's fitted energy, grey Sn and O₂'s fitted energy.", "Another structure of this formula, one from Alexandria in space group P2_1/c, lies 16 meV per atom below the crystal. That structure has a formation energy of −2.785 eV per atom and 12.9 Å³ per atom, and is listed with 20 atoms in its primitive cell. On its own mesh of k-points, that structure's gap is 3.7 eV in r²SCAN+U (a full calculation may find another magnetic order, and a gap that differs by about 1 eV).", "In rougher runs, whose k-points may differ, another magnetic order lies only 0.4 meV per Ni above the one that is given, and has a gap in r²SCAN+U that is about 0.4 eV wider.", "Occupations of the d shells' natural orbitals, out of 1 for each spin, with U = 2.4 eV on Ni: Ni, majority 1.00 × 3, 0.99 × 2 and minority 0.99 × 3, 0.14 × 2."]}, "run_times": {"relaxation_and_ground_state": ["The learned potential PET-OMat, first guess at the structure, which DFT may not use (10 atoms): 8 s on 4 vCPUs (AMD EPYC).", "r²SCAN+U single point, 5 runs: from 6 s (10 atoms, 4×4×4 k-mesh, light settings) to 25 s (10 atoms, 324 k-points, spin-polarised) on 4 vCPUs (AMD EPYC), summing to 58 s.", "r²SCAN+U single point, 4 runs (spin-polarised): from 8 s (20 atoms, 32 k-points, light settings) to 21 s (20 atoms, 162 k-points) on 16 vCPUs (AMD EPYC), summing to 48 s.", "r²SCAN+U relaxation (10 atoms, 4×4×4 k-mesh, spin-polarised, 5 steps): 15 s on 4 vCPUs (AMD EPYC).", "r²SCAN+U single point with band energies, 3 runs (20 atoms, spin-polarised): from 13 s (24 k-points, bands at 13 k-points) to 40 s (162 k-points, bands at 147 k-points) on 16 vCPUs (AMD EPYC), summing to 80 s.", "r²SCAN+U+SOC single point with band energies (20 atoms, 24 k-points, bands at 13 k-points): 23 s on 16 vCPUs (AMD EPYC).", "Together these used 46 vCPU-minutes."]}}